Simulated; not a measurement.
{"formula": "Ba2PaVO6", "space_group": "Fm-3m", "property": "magnetic ground state among collinear orders", "method": {"name": "r²SCAN", "program": "dft", "known_error": "On insulators without a U in our tests, it told rightly whether a magnet has a net moment or is an antiferromagnet in 124 of 135, missed measured ordered moments by 0.4 μB on average, and gave an order to 9 of 22 that really have none. Its competing phases and elements may have used any of our builds. Put on one zero, their energies agreed within 0.13 meV per atom in nine of ten, but about one magnetic run in fifty ended in another state."}, "notes": ["The moments are spins alone, and a site's is that within a sphere whose radius is about 0.4 of its atom's shortest bond.", "The values with spin–orbit coupling rest on a further run, with no atom moved and the spins started along c. All the others leave it out.", "Few compounds of Pa have been made, so a missing competing phase is likelier than usual."], "caution": "Some of these results are doubtful; see the notes after them.", "values": {"magnetic_order": "antiferromagnetic", "kind_of_order_is_decided_in_this_method": true, "net_moment_μB_per_formula_unit": 0.0, "site_moments_μB": {"V": [1.47, -1.47]}, "with_spin_orbit": {"sizes_of_spin_moments_μB": {"V": 1.47}}, "without_it_on_the_same_k_points": {"sizes_of_spin_moments_μB": {"V": 1.47}}, "list_of_orders_from_another_structure_or_filling": [{"order": "the ground state's order (spins opposed in 2/3 of the V–V pairs at 5.93 Å)", "energy_meV_per_magnetic_atom": -99}, {"order": "parallel spins", "energy_meV_per_magnetic_atom": 0}, {"order": "spins opposed in half of the V–V pairs at 5.93 Å", "energy_meV_per_magnetic_atom": 32}, {"order": "no moments", "energy_meV_per_magnetic_atom": 1014}]}, "structure": {"cell": {"a": 8.406}, "sites": [["Ba", "8c", 0.25, 0.25, 0.25], ["Pa", "4a", 0, 0, 0], ["V", "4b", 0.5, 0.5, 0.5], ["O", "24e", 0.2584, 0, 0]], "relaxed_in": "r²SCAN", "starting_structure": "a calculated one from the Alexandria database"}, "ground_state": {"method": "r²SCAN", "program": "dft", "energy_above_hull_meV_per_atom": 0}, "notes_on_the_results": {"notes": ["By their coarse meshes of k-points, the list's energies can be several meV off.", "Spins are opposed in 2/3 of the V–V pairs at 5.94 Å and in none at 8.41 Å. The spins form alternating (100) layers, 4.2 Å apart.", "This is the lowest state found from eight collinear starts. The list's distances and energies, per V, are from rougher runs with fewer k-points, on the structure to which parallel spins first relaxed. With the two compared states relaxed and with the full k-points, this state lies 16.0 meV per V below parallel spins. In the list, the states at 0, +32 and +1014 are metals.", "The starting structure's symmetry leaves electrons in a partly filled degenerate level, which this order's lower symmetry splits. Parallel spins weren't found with the same distortion, so the small difference between the two may hold more than a coupling of the spins.", "In its magnetic order, a distortion strains the crystal by up to 0.9% and shifts atoms by up to 0.04 Å, which is averaged out in the structure that is given. Before that averaging, V has 6 O (4 at 2.00 and 2 at 2.09 Å).", "The list is from before parallel spins gained 122 meV per V, so its differences hold much of that gain, and aren't couplings of the spins.", "Without a U, the gap in r²SCAN of a compound with moments on an open d shell can be several times too narrow."]}}